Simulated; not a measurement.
{"formula": "NbV", "space_group": "Pm-3m", "property": "plasma frequency and Fermi velocity", "method": {"name": "r²SCAN", "program": "The DFT code and BoltzTraP2 26.3.1", "known_error": "In our tests on 28 metals, its plasma frequencies missed the measured ones by 13% in the median and were mostly too high, most of all in the magnets Fe and FeSn, at 1.7 and 2.6 times the measured."}, "notes": ["BoltzTraP2 interpolated the bands from 120 irreducible k-points. The sums over the Fermi surface are at 300 K, without spin–orbit coupling. The plasma frequency is Drude's, unscreened. All electrons are taken to have one mean free path λ, which isn't calculated. Correlations that make electrons heavier are left out.", "These are the figures of the magnetic order that is given, and can change much with that order.", "The remaining notes are on the crystal's structure and ground state.", "r²SCAN can give a metal moments that are too large, or that the real one lacks, and can choose the wrong order."], "structure": {"cell": {"a": 3.178}, "sites": [["Nb", "1a", 0, 0, 0], ["V", "1b", 0.5, 0.5, 0.5]], "relaxed_in": "r²SCAN", "starting_structure": "a calculated one from the Open Quantum Materials Database"}, "values": {"plasma_frequency_eV": 6.57, "rms_fermi_velocity_1e5_m_per_s": 4.0, "resistivity_times_mean_free_path_1e-16_ohm_m2": 5.06}, "ground_state": {"method": "r²SCAN", "program": "dft", "energy_above_hull_meV_per_atom": 77, "magnetic_order": "antiferromagnetic"}, "notes_on_the_results": {"notes": ["On their own k-mesh, these sums have 1.66 states per eV and atom at the Fermi level."]}, "run_times": {"this_property": ["r²SCAN single point with band energies, 2 runs (4 atoms, 15×15×15 k-mesh, spin-polarised): 26 s (bands at 56 k-points) and 30 s (bands at 120 k-points) on 4 vCPUs (Intel Xeon).", "r²SCAN single point with band energies (4 atoms, 15×15×15 k-mesh, bands at 320 k-points, spin-polarised): 16 s on 16 vCPUs (Intel Xeon).", "BoltzTraP2, band interpolation and Boltzmann transport, 2 runs (4 atoms, 10 bands): 24 s (120 irreducible k-points) and 27 s (56 irreducible k-points) on 4 vCPUs (Intel Xeon).", "Together these used 11 vCPU-minutes."]}}